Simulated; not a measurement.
{"formula": "Ni4AgIn", "space_group": "F-43m", "property": "orbital make-up of the electronic states", "method": {"name": "r²SCAN, with Löwdin's projections of the states", "program": "our DFT code", "known_error": "In our tests on 61 crystals, our DFT code and VASP agreed within 0.05 eV on a centre and 1 point on a share nine times in ten, but another choice of orbitals often changes a share by 10 to 60% of itself, and typically moves a centre by 0.1 eV, or by 0.3 for an early metal's d and 0.7 for a metal's p."}, "notes": ["Our DFT code projects the states on free atoms' orbitals, made orthogonal by Löwdin's method, and our own script averages over energy, so counts and shares are approximate.", "A shell's centre is the mean energy of the middle 80% of its filled states, over all its element's atoms, and its marks are the means around their 10% and 90% points. Its count includes its share of the bonds, so a formally empty shell has one too.", "Energies are from the Fermi level, and states are counted down to −12 eV, or −17 for In 5s and In 5p. A shell may have gaps between its marks, so its centre is a mean and needn't be a level. Weight in a distant band can pull a mark far out, and the centre too.", "Densities of states are of both spins, and are converged to about 5%, except beside narrow peaks and in dips. Those at the Fermi level are averaged over about 0.1 eV, so beside a steep edge they take in its tail.", "The rest of the states lies in shells that aren't named, such as most elements' outer s, or in no orbital, as between the atoms. Most metals' empty p shells aren't projected on, so their neighbours' counts and shares take in part of that weight.", "These states are calculated without spin–orbit coupling, which would split In 5p."], "caution": "The crystal's structure or ground state is in some doubt; see the notes after the results.", "structure": {"cell": {"a": 6.801}, "sites": [["Ni", "16e", 0.6251, 0.6251, 0.6251], ["Ag", "4a", 0, 0, 0], ["In", "4c", 0.25, 0.25, 0.25]], "relaxed_in": "r²SCAN", "starting_structure": "a calculated one from the Alexandria database"}, "values": {"filled_shells": {"Ni 3d": {"electrons_per_atom": 8.9, "centre_eV": -1.79, "lower_mark_eV": -3.6, "upper_mark_eV": -0.5}, "Ag 4d": {"electrons_per_atom": 9.8, "centre_eV": -5.16, "lower_mark_eV": -6.0, "upper_mark_eV": -3.1}, "In 5s": {"electrons_per_atom": 1.2, "centre_eV": -6.98, "lower_mark_eV": -8.8, "upper_mark_eV": -2.9}, "In 5p": {"electrons_per_atom": 2.5, "centre_eV": -4.14, "lower_mark_eV": -6.7, "upper_mark_eV": -1.7}}, "states_at_the_fermi_level_per_eV_per_atom": 0.82, "mean_states_per_eV_per_atom_in_ranges_from_the_fermi_level": {"−1.5 to 0 eV": 1.98, "−0.3 to 0 eV": 0.92, "0 to 0.3 eV": 0.73, "0 to 1.5 eV": 0.53}, "shares_at_the_fermi_level_percent": {"Ni 3d": 79, "In 5p": 5, "In 5s": 3, "Ag 4d": 1, "the rest": 12}, "states_at_the_fermi_level_per_eV_per_atom_of_its_element": {"Ni 3d": 0.97, "Ag 4d": 0.064, "In 5s": 0.16, "In 5p": 0.22}}, "ground_state": {"method": "r²SCAN", "program": "our DFT code", "energy_above_hull_meV_per_atom": 128, "magnetic_order": "ferromagnetic", "kind_of_order_is_decided_in_this_method": false}, "notes_on_the_results": {"notes": ["Within 1.5 eV of the Fermi level the density of states, per eV and atom and averaged over about 0.1 eV, is highest (3.41) at −1.00 eV. It stays above half of that from −1.53 to −0.48 eV, which reaches beyond those 1.5 eV. Within 1.5 eV of the Fermi level it is lowest (0.34) at +1.05 eV.", "The remaining notes are on the crystal's structure and ground state.", "The magnetic order is undecided, since the lowest states are too close to rank with confidence. DFT often gives a metal weak moments that the real one lacks, so this one's may not be real."]}, "run_times": {"this_property": ["Our DFT code, r²SCAN single point with density of states (6 atoms, 9×9×9 k-mesh, 17×17×17 k-mesh for the density of states, spin-polarised): 89 s on 4 vCPUs (Intel Xeon).", "Our DFT code, r²SCAN single point with density of states (6 atoms, 14×14×14 k-mesh, 17×17×17 k-mesh for the density of states, spin-polarised): 57 s on 16 vCPUs (Intel Xeon).", "Together these used 21 vCPU-minutes."]}}